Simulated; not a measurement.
{"material": "amorphous Y₀.₇Hf₀.₃O₁.₆₅ on 4H-SiC", "family": "amorphous insulators on GaN and silicon carbide", "design": {"channel": "4H-SiC", "host": "Y", "guest": "Hf", "share": 0.3, "nitrogen": 0}, "what": "one periodic stack of amorphous Y₀.₇Hf₀.₃O₁.₆₅ and 4H-SiC(0001), with two interfaces", "formula": "Hf10Y24C120H24O68Si120", "method": "Quenched from the melt with the learned potential PET-MAD, and partly relaxed in r²SCAN with the channel's inner planes held. The barriers use this stack's line-up, HSE06 edges for the channel, and dielectric-dependent PBE0 edges for the vibrating glass. The channel is two mirrored halves, whose backs are capped with hydrogen and face each other across a gap.", "check_against_measurements": {"summary": "Barriers for holes were compared with 18 photoemission values from three groups, mostly of simple oxides on GaN. A change of insulator within one group's values was 0.63 eV off, against 1.03 eV for predicting no change, but among the metal oxides alone it was hardly better than predicting no change. Barriers for electrons failed the same check (1.6 eV off, no better than no change), and oxynitrides, the interface's own dipole and the other properties are unchecked.", "properties": {"barrier for holes": {"bar": "missed, with an error in a change of 0.63 eV, where 0.5 was allowed and predicting no change gives 1.03", "least_change_taken_as_resolved": "0.65 eV"}}, "failed": {"barrier for electrons": "an error in a change of 1.63 eV, against a bar of 0.50 and 1.60 for predicting no change"}}, "known_limit": "Against 12 measured cases on GaN and SiC, ten of this method's conduction edges were within about 0.8 eV, as often high as low. MgO's was about 3 eV too low, and that of an oxide of Al and Ti 1.5 eV too high. So a change in the barrier for electrons between insulators was no better than predicting none.", "caveats": ["By our own rule, a cell is partly crystallised if its cations' strongest Bragg peak is over half a perfect crystal's. Glassy ones have 0.15 to 0.4 of it, and some lie between.", "The hybrid's gaps of these glasses can miss those of real films by about 2 eV either way. Silica's is 9.9 eV against a measured 8.9 (Afanas'ev and Stesmans, 2000), and MgO's barriers on GaN are 2.3 eV for holes and 0.1 for electrons, against a measured 1.2 and 2.8 (Supardan and colleagues, 2019)."], "quench_ps": 13.8, "partly_crystallised": false, "strongest_bragg_peak_of_the_cations": 0.29, "barriers_ev": {"electrons": -0.011, "holes": 2.767}, "r2scan_gap_at_one_k_point_ev": 2.136, "largest_force_left_ev_angstrom": 0.107, "structure_from_learned_potential": {"lattice_angstrom": [[9.228, 5.328, 0.0], [-9.228, 5.328, 0.0], [0.0, 0.0, 44.773]], "sites_fractional": [["Si", 0.0014, 0.5023, 0.6118], ["Si", 0.1647, 0.8354, 0.6125], ["Si", 0.9994, 0.0011, 0.6128], ["Si", 0.1703, 0.3372, 0.6125], ["Si", 0.3323, 0.6696, 0.6124], ["Si", 0.3307, 0.1662, 0.6135], ["Si", 0.5022, 0.5075, 0.6114], ["Si", 0.6692, 0.8407, 0.6125], ["Si", 0.5049, 0.0048, 0.612], ["Si", 0.661, 0.3299, 0.6116], ["Si", 0.8335, 0.6668, 0.6126], ["Si", 0.8385, 0.1761, 0.6111], ["C", 0.1663, 0.6691, 0.5981], ["C", 0.3347, 0.0021, 0.5988], ["C", 0.1658, 0.1682, 0.5988], ["C", 0.3344, 0.5042, 0.5981], ["C", 0.5001, 0.8348, 0.5986], ["C", 0.4968, 0.3357, 0.5984], ["C", 0.6701, 0.6726, 0.5985], ["C", 0.8352, 0.0049, 0.5984], ["C", 0.6682, 0.1688, 0.5971], ["C", 0.8325, 0.4996, 0.5987], ["C", 0.9981, 0.834, 0.5984], ["C", 0.006, 0.3395, 0.5976], ["Si", 0.1666, 0.667, 0.556], ["Si", 0.3336, 0.0006, 0.5564], ["Si", 0.1664, 0.1669, 0.5563], ["Si", 0.3332, 0.5006, 0.5559], ["Si", 0.4998, 0.8334, 0.5561], ["Si", 0.4989, 0.3333, 0.5561], ["Si", 0.6675, 0.6679, 0.556], ["Si", 0.8336, 0.0006, 0.5561], ["Si", 0.6666, 0.1668, 0.5555], ["Si", 0.8333, 0.5, 0.5561], ["Si", 0.9995, 0.8333, 0.5561], ["Si", 0.0013, 0.3345, 0.5557], ["C", 0.1667, 0.5, 0.5419], ["C", 0.3333, 0.8333, 0.5419], ["C", 0.1667, 1.0, 0.5419], ["C", 0.3333, 0.3333, 0.5419], ["C", 0.5, 0.6667, 0.5419], ["C", 0.5, 0.1667, 0.5419], ["C", 0.6667, 0.5, 0.5419], ["C", 0.8333, 0.8333, 0.5419], ["C", 0.6667, 1.0, 0.5419], ["C", 0.8333, 0.3333, 0.5419], ["C", 0.0, 0.6667, 0.5419], ["C", 0.0, 0.1667, 0.5419], ["Si", 0.1667, 0.5, 0.4996], ["Si", 0.3333, 0.8333, 0.4996], ["Si", 0.1667, 1.0, 0.4996], ["Si", 0.3333, 0.3333, 0.4996], ["Si", 0.5, 0.6667, 0.4996], ["Si", 0.5, 0.1667, 0.4996], ["Si", 0.6667, 0.5, 0.4996], ["Si", 0.8333, 0.8333, 0.4996], ["Si", 0.6667, 1.0, 0.4996], ["Si", 0.8333, 0.3333, 0.4996], ["Si", 0.0, 0.6667, 0.4996], ["Si", 0.0, 0.1667, 0.4996], ["C", 0.1667, 0.6667, 0.4855], ["C", 0.3333, 0.0, 0.4855], ["C", 0.1667, 0.1667, 0.4855], ["C", 0.3333, 0.5, 0.4855], ["C", 0.5, 0.8333, 0.4855], ["C", 0.5, 0.3333, 0.4855], ["C", 0.6667, 0.6667, 0.4855], ["C", 0.8333, 0.0, 0.4855], ["C", 0.6667, 0.1667, 0.4855], ["C", 0.8333, 0.5, 0.4855], ["C", 0.0, 0.8333, 0.4855], ["C", 0.0, 0.3333, 0.4855], ["Si", 0.1667, 0.6667, 0.4434], ["Si", 0.3333, 0.0, 0.4434], ["Si", 0.1667, 0.1667, 0.4434], ["Si", 0.3333, 0.5, 0.4434], ["Si", 0.5, 0.8333, 0.4434], ["Si", 0.5, 0.3333, 0.4434], ["Si", 0.6667, 0.6667, 0.4434], ["Si", 0.8333, 0.0, 0.4434], ["Si", 0.6667, 0.1667, 0.4434], ["Si", 0.8333, 0.5, 0.4434], ["Si", 0.0, 0.8333, 0.4434], ["Si", 0.0, 0.3333, 0.4434], ["C", 1.0, 0.5, 0.4294], ["C", 0.1667, 0.8333, 0.4294], ["C", 0.0, 0.0, 0.4294], ["C", 0.1667, 0.3333, 0.4294], ["C", 0.3333, 0.6667, 0.4294], ["C", 0.3333, 0.1667, 0.4294], ["C", 0.5, 0.5, 0.4294], ["C", 0.6667, 0.8333, 0.4294], ["C", 0.5, 1.0, 0.4294], ["C", 0.6667, 0.3333, 0.4294], ["C", 0.8333, 0.6667, 0.4294], ["C", 0.8333, 0.1667, 0.4294], ["Si", 1.0, 0.5, 0.3871], ["Si", 0.1667, 0.8333, 0.3871], ["Si", 0.0, 0.0, 0.3871], ["Si", 0.1667, 0.3333, 0.3871], ["Si", 0.3333, 0.6667, 0.3871], ["Si", 0.3333, 0.1667, 0.3871], ["Si", 0.5, 0.5, 0.3871], ["Si", 0.6667, 0.8333, 0.3871], ["Si", 0.5, 1.0, 0.3871], ["Si", 0.6667, 0.3333, 0.3871], ["Si", 0.8333, 0.6667, 0.3871], ["Si", 0.8333, 0.1667, 0.3871], ["C", 0.1667, 0.6667, 0.373], ["C", 0.3333, 0.0, 0.373], ["C", 0.1667, 0.1667, 0.373], ["C", 0.3333, 0.5, 0.373], ["C", 0.5, 0.8333, 0.373], ["C", 0.5, 0.3333, 0.373], ["C", 0.6667, 0.6667, 0.373], ["C", 0.8333, 0.0, 0.373], ["C", 0.6667, 0.1667, 0.373], ["C", 0.8333, 0.5, 0.373], ["C", 0.0, 0.8333, 0.373], ["C", 0.0, 0.3333, 0.373], ["H", 0.1667, 0.6667, 0.3491], ["H", 0.3333, 0.0, 0.3491], ["H", 0.1667, 0.1667, 0.3491], ["H", 0.3333, 0.5, 0.3491], ["H", 0.5, 0.8333, 0.3491], ["H", 0.5, 0.3333, 0.3491], ["H", 0.6667, 0.6667, 0.3491], ["H", 0.8333, 0.0, 0.3491], ["H", 0.6667, 0.1667, 0.3491], ["H", 0.8333, 0.5, 0.3491], ["H", 0.0, 0.8333, 0.3491], ["H", 0.0, 0.3333, 0.3491], ["Si", 0.9983, 0.5022, 0.9989], ["Si", 0.1657, 0.8377, 0.0001], ["Si", 0.9995, 0.0036, 0.9974], ["Si", 0.1735, 0.3422, 0.9987], ["Si", 0.3266, 0.6726, 0.0009], ["Si", 0.3322, 0.1667, 0.0001], ["Si", 0.5031, 0.4961, 0.0005], ["Si", 0.6557, 0.8269, 0.999], ["Si", 0.4954, 0.9987, 0.9997], ["Si", 0.6639, 0.3292, 0.9999], ["Si", 0.8318, 0.6696, 0.9978], ["Si", 0.8315, 0.1689, 0.0007], ["C", 0.1606, 0.6686, 0.0147], ["C", 0.3313, 0.0006, 0.0145], ["C", 0.1648, 0.1697, 0.0129], ["C", 0.3374, 0.5064, 0.0133], ["C", 0.4962, 0.8339, 0.0145], ["C", 0.499, 0.3303, 0.0147], ["C", 0.6665, 0.6667, 0.0138], ["C", 0.8295, 0.9977, 0.012], ["C", 0.6643, 0.165, 0.0145], ["C", 0.8309, 0.5011, 0.0126], ["C", 0.9978, 0.8367, 0.0126], ["C", 0.0021, 0.3365, 0.0132], ["Si", 0.1654, 0.667, 0.0564], ["Si", 0.333, 0.0, 0.0563], ["Si", 0.1658, 0.167, 0.0556], ["Si", 0.3341, 0.5011, 0.0559], ["Si", 0.4996, 0.8335, 0.0563], ["Si", 0.4999, 0.3326, 0.0564], ["Si", 0.667, 0.6668, 0.0559], ["Si", 0.8328, 0.9992, 0.0554], ["Si", 0.666, 0.1663, 0.0563], ["Si", 0.833, 0.5005, 0.0555], ["Si", 0.9994, 0.834, 0.0555], ["Si", 0.0007, 0.3342, 0.0558], ["C", 0.1667, 0.5, 0.0702], ["C", 0.3333, 0.8333, 0.0702], ["C", 0.1667, 1.0, 0.0702], ["C", 0.3333, 0.3333, 0.0702], ["C", 0.5, 0.6667, 0.0702], ["C", 0.5, 0.1667, 0.0702], ["C", 0.6667, 0.5, 0.0702], ["C", 0.8333, 0.8333, 0.0702], ["C", 0.6667, 1.0, 0.0702], ["C", 0.8333, 0.3333, 0.0702], ["C", 0.0, 0.6667, 0.0702], ["C", 0.0, 0.1667, 0.0702], ["Si", 0.1667, 0.5, 0.1125], ["Si", 0.3333, 0.8333, 0.1125], ["Si", 0.1667, 1.0, 0.1125], ["Si", 0.3333, 0.3333, 0.1125], ["Si", 0.5, 0.6667, 0.1125], ["Si", 0.5, 0.1667, 0.1125], ["Si", 0.6667, 0.5, 0.1125], ["Si", 0.8333, 0.8333, 0.1125], ["Si", 0.6667, 1.0, 0.1125], ["Si", 0.8333, 0.3333, 0.1125], ["Si", 0.0, 0.6667, 0.1125], ["Si", 0.0, 0.1667, 0.1125], ["C", 0.1667, 0.6667, 0.1266], ["C", 0.3333, 0.0, 0.1266], ["C", 0.1667, 0.1667, 0.1266], ["C", 0.3333, 0.5, 0.1266], ["C", 0.5, 0.8333, 0.1266], ["C", 0.5, 0.3333, 0.1266], ["C", 0.6667, 0.6667, 0.1266], ["C", 0.8333, 0.0, 0.1266], ["C", 0.6667, 0.1667, 0.1266], ["C", 0.8333, 0.5, 0.1266], ["C", 0.0, 0.8333, 0.1266], ["C", 0.0, 0.3333, 0.1266], ["Si", 0.1667, 0.6667, 0.1687], ["Si", 0.3333, 0.0, 0.1687], ["Si", 0.1667, 0.1667, 0.1687], ["Si", 0.3333, 0.5, 0.1687], ["Si", 0.5, 0.8333, 0.1687], ["Si", 0.5, 0.3333, 0.1687], ["Si", 0.6667, 0.6667, 0.1687], ["Si", 0.8333, 0.0, 0.1687], ["Si", 0.6667, 0.1667, 0.1687], ["Si", 0.8333, 0.5, 0.1687], ["Si", 0.0, 0.8333, 0.1687], ["Si", 0.0, 0.3333, 0.1687], ["C", 1.0, 0.5, 0.1826], ["C", 0.1667, 0.8333, 0.1826], ["C", 0.0, 0.0, 0.1826], ["C", 0.1667, 0.3333, 0.1826], ["C", 0.3333, 0.6667, 0.1826], ["C", 0.3333, 0.1667, 0.1826], ["C", 0.5, 0.5, 0.1826], ["C", 0.6667, 0.8333, 0.1826], ["C", 0.5, 1.0, 0.1826], ["C", 0.6667, 0.3333, 0.1826], ["C", 0.8333, 0.6667, 0.1826], ["C", 0.8333, 0.1667, 0.1826], ["Si", 1.0, 0.5, 0.2249], ["Si", 0.1667, 0.8333, 0.2249], ["Si", 0.0, 0.0, 0.2249], ["Si", 0.1667, 0.3333, 0.2249], ["Si", 0.3333, 0.6667, 0.2249], ["Si", 0.3333, 0.1667, 0.2249], ["Si", 0.5, 0.5, 0.2249], ["Si", 0.6667, 0.8333, 0.2249], ["Si", 0.5, 1.0, 0.2249], ["Si", 0.6667, 0.3333, 0.2249], ["Si", 0.8333, 0.6667, 0.2249], ["Si", 0.8333, 0.1667, 0.2249], ["C", 0.1667, 0.6667, 0.239], ["C", 0.3333, 0.0, 0.239], ["C", 0.1667, 0.1667, 0.239], ["C", 0.3333, 0.5, 0.239], ["C", 0.5, 0.8333, 0.239], ["C", 0.5, 0.3333, 0.239], ["C", 0.6667, 0.6667, 0.239], ["C", 0.8333, 0.0, 0.239], ["C", 0.6667, 0.1667, 0.239], ["C", 0.8333, 0.5, 0.239], ["C", 0.0, 0.8333, 0.239], ["C", 0.0, 0.3333, 0.239], ["H", 0.1667, 0.6667, 0.2629], ["H", 0.3333, 0.0, 0.2629], ["H", 0.1667, 0.1667, 0.2629], ["H", 0.3333, 0.5, 0.2629], ["H", 0.5, 0.8333, 0.2629], ["H", 0.5, 0.3333, 0.2629], ["H", 0.6667, 0.6667, 0.2629], ["H", 0.8333, 0.0, 0.2629], ["H", 0.6667, 0.1667, 0.2629], ["H", 0.8333, 0.5, 0.2629], ["H", 0.0, 0.8333, 0.2629], ["H", 0.0, 0.3333, 0.2629], ["Y", 0.3838, 0.3458, 0.6782], ["O", 0.0152, 0.3604, 0.7115], ["Y", 0.8856, 0.0675, 0.8703], ["O", 0.8704, 0.855, 0.8787], ["O", 0.2971, 0.5063, 0.764], ["O", 0.9835, 0.3119, 0.8913], ["Hf", 0.118, 0.0313, 0.8059], ["O", 0.5929, 0.5784, 0.7971], ["O", 0.6471, 0.3169, 0.6475], ["O", 0.7569, 0.3938, 0.7747], ["Y", 0.8026, 0.4637, 0.6761], ["Y", 0.6169, 0.7894, 0.8134], ["O", 0.9393, 0.8208, 0.7161], ["O", 0.8322, 0.179, 0.9642], ["Hf", 0.873, 0.4052, 0.8756], ["Hf", 0.0609, 0.0012, 0.6909], ["O", 0.8245, 0.6521, 0.65], ["O", 0.3657, 0.1625, 0.9013], ["O", 0.7565, 0.4182, 0.839], ["Y", 0.3299, 0.1197, 0.7451], ["O", 0.9367, 0.5797, 0.9041], ["Y", 0.2684, 0.2289, 0.8677], ["O", 0.6619, 0.3176, 0.9634], ["Y", 0.659, 0.517, 0.7473], ["O", 0.2307, 0.9655, 0.7067], ["O", 0.8791, 0.5235, 0.7242], ["Hf", 0.9209, 0.1605, 0.8019], ["O", 0.6276, 0.8016, 0.9626], ["O", 0.1606, 0.8528, 0.9076], ["O", 0.0063, 0.5148, 0.962], ["Y", 0.812, 0.905, 0.7451], ["O", 0.5363, 0.901, 0.7089], ["O", 0.1497, 0.8996, 0.8321], ["O", 0.267, 0.6306, 0.9083], ["O", 0.3217, 0.4398, 0.8491], ["O", 0.2028, 0.1957, 0.7147], ["O", 0.8912, 0.0317, 0.7046], ["Y", 0.678, 0.6895, 0.6785], ["O", 0.923, 0.2983, 0.8317], ["O", 0.7917, 0.1114, 0.7622], ["Y", 0.4127, 0.6876, 0.7336], ["O", 0.909, 0.9461, 0.7904], ["O", 0.5194, 0.0056, 0.6486], ["O", 0.6745, 0.8515, 0.6496], ["O", 0.3207, 0.1637, 0.65], ["O", 0.8502, 0.197, 0.6468], ["Y", 0.651, 0.1337, 0.9341], ["O", 0.6996, 0.3087, 0.9011], ["O", 0.3427, 0.2071, 0.821], ["O", 0.0051, 0.3568, 0.7724], ["O", 0.588, 0.8444, 0.7686], ["Y", 0.6884, 0.4826, 0.9313], ["O", 0.0038, 0.5005, 0.6496], ["Y", 0.0137, 0.7708, 0.871], ["Y", 0.5782, 0.2933, 0.8077], ["O", 0.326, 0.16, 0.964], ["O", 0.1918, 0.3626, 0.962], ["O", 0.613, 0.6279, 0.9127], ["Hf", 0.1566, 0.3384, 0.7405], ["O", 0.3048, 0.4771, 0.7053], ["O", 0.3512, 0.8551, 0.7514], ["Hf", 0.1391, 0.6777, 0.9349], ["O", 0.7754, 0.0303, 0.9131], ["Hf", 0.2131, 0.043, 0.9298], ["Y", 0.9486, 0.4886, 0.8072], ["Y", 0.0956, 0.75, 0.7359], ["O", 0.0984, 0.118, 0.9038], ["O", 0.3172, 0.667, 0.6497], ["O", 0.7539, 0.0109, 0.8284], ["O", 0.5068, 0.5264, 0.648], ["Y", 0.257, 0.5924, 0.8613], ["O", 0.8273, 0.6748, 0.9608], ["O", 0.2089, 0.6709, 0.7046], ["O", 0.1673, 0.8443, 0.9631], ["O", 0.1721, 0.9526, 0.7704], ["O", 0.0575, 0.5929, 0.8501], ["O", 0.6747, 0.1893, 0.7188], ["O", 0.0035, 0.0107, 0.9595], ["Y", 0.7175, 0.052, 0.6788], ["O", 0.4936, 0.0905, 0.7816], ["O", 0.464, 0.3342, 0.7639], ["O", 0.6338, 0.6972, 0.7269], ["Hf", 0.1621, 0.5006, 0.6767], ["O", 0.9998, 0.9945, 0.6494], ["Y", 0.3595, 0.4152, 0.8007], ["Y", 0.7931, 0.8376, 0.9283], ["Hf", 0.8529, 0.3344, 0.7417], ["O", 0.3072, 0.6812, 0.9646], ["O", 0.16, 0.8347, 0.6485], ["Y", 0.0104, 0.2235, 0.9342], ["O", 0.5109, 0.4822, 0.9642], ["O", 0.4897, 0.9952, 0.9637], ["O", 0.6076, 0.4604, 0.699], ["O", 0.0938, 0.6711, 0.7808], ["O", 0.1434, 0.2107, 0.777], ["O", 0.1866, 0.3548, 0.6497], ["Hf", 0.5723, 0.0115, 0.7502], ["Y", 0.3341, 0.8744, 0.6771], ["O", 0.0614, 0.1391, 0.8357], ["Y", 0.4281, 0.5982, 0.9394], ["Y", 0.2874, 0.845, 0.7998], ["O", 0.398, 0.7468, 0.8265]]}, "structure_after_r2scan": {"lattice_angstrom": [[9.228, 5.328, 0.0], [-9.228, 5.328, 0.0], [0.0, 0.0, 44.773]], "sites_fractional": [["Si", 0.0052, 0.5, 0.6122], ["Si", 0.1659, 0.8353, 0.6142], ["Si", 0.9985, 0.9982, 0.6124], ["Si", 0.1715, 0.3325, 0.6116], ["Si", 0.3337, 0.6659, 0.6117], ["Si", 0.3271, 0.1594, 0.613], ["Si", 0.5026, 0.5048, 0.6113], ["Si", 0.6697, 0.8351, 0.6123], ["Si", 0.5077, 0.0018, 0.6123], ["Si", 0.6559, 0.3262, 0.6115], ["Si", 0.8358, 0.6618, 0.6128], ["Si", 0.8365, 0.177, 0.6119], ["C", 0.1675, 0.6693, 0.5989], ["C", 0.3358, 0.9983, 0.5993], ["C", 0.1649, 0.1636, 0.5981], ["C", 0.3352, 0.5014, 0.5976], ["C", 0.5015, 0.8318, 0.5984], ["C", 0.4933, 0.332, 0.5983], ["C", 0.6719, 0.6687, 0.5985], ["C", 0.8341, 0.0044, 0.599], ["C", 0.6672, 0.1678, 0.5971], ["C", 0.8329, 0.4945, 0.5992], ["C", 0.9993, 0.8312, 0.5989], ["C", 0.0063, 0.3363, 0.5978], ["Si", 0.1667, 0.6675, 0.5562], ["Si", 0.3337, 0.9995, 0.5565], ["Si", 0.1663, 0.1661, 0.556], ["Si", 0.3336, 0.5002, 0.5557], ["Si", 0.5002, 0.8329, 0.556], ["Si", 0.498, 0.3326, 0.556], ["Si", 0.6679, 0.6673, 0.556], ["Si", 0.8334, 0.001, 0.5563], ["Si", 0.6665, 0.1666, 0.5556], ["Si", 0.8334, 0.4988, 0.5563], ["Si", 0.9999, 0.8327, 0.5563], ["Si", 0.0012, 0.3338, 0.5558], ["C", 0.1667, 0.5, 0.5419], ["C", 0.3333, 0.8333, 0.5419], ["C", 0.1667, 1.0, 0.5419], ["C", 0.3333, 0.3333, 0.5419], ["C", 0.5, 0.6667, 0.5419], ["C", 0.5, 0.1667, 0.5419], ["C", 0.6667, 0.5, 0.5419], ["C", 0.8333, 0.8333, 0.5419], ["C", 0.6667, 1.0, 0.5419], ["C", 0.8333, 0.3333, 0.5419], ["C", 0.0, 0.6667, 0.5419], ["C", 0.0, 0.1667, 0.5419], ["Si", 0.1667, 0.5, 0.4996], ["Si", 0.3333, 0.8333, 0.4996], ["Si", 0.1667, 1.0, 0.4996], ["Si", 0.3333, 0.3333, 0.4996], ["Si", 0.5, 0.6667, 0.4996], ["Si", 0.5, 0.1667, 0.4996], ["Si", 0.6667, 0.5, 0.4996], ["Si", 0.8333, 0.8333, 0.4996], ["Si", 0.6667, 1.0, 0.4996], ["Si", 0.8333, 0.3333, 0.4996], ["Si", 0.0, 0.6667, 0.4996], ["Si", 0.0, 0.1667, 0.4996], ["C", 0.1667, 0.6667, 0.4855], ["C", 0.3333, 0.0, 0.4855], ["C", 0.1667, 0.1667, 0.4855], ["C", 0.3333, 0.5, 0.4855], ["C", 0.5, 0.8333, 0.4855], ["C", 0.5, 0.3333, 0.4855], ["C", 0.6667, 0.6667, 0.4855], ["C", 0.8333, 0.0, 0.4855], ["C", 0.6667, 0.1667, 0.4855], ["C", 0.8333, 0.5, 0.4855], ["C", 0.0, 0.8333, 0.4855], ["C", 0.0, 0.3333, 0.4855], ["Si", 0.1667, 0.6667, 0.4434], ["Si", 0.3333, 0.0, 0.4434], ["Si", 0.1667, 0.1667, 0.4434], ["Si", 0.3333, 0.5, 0.4434], ["Si", 0.5, 0.8333, 0.4434], ["Si", 0.5, 0.3333, 0.4434], ["Si", 0.6667, 0.6667, 0.4434], ["Si", 0.8333, 0.0, 0.4434], ["Si", 0.6667, 0.1667, 0.4434], ["Si", 0.8333, 0.5, 0.4434], ["Si", 0.0, 0.8333, 0.4434], ["Si", 0.0, 0.3333, 0.4434], ["C", 1.0, 0.5, 0.4294], ["C", 0.1667, 0.8333, 0.4294], ["C", 0.0, 0.0, 0.4294], ["C", 0.1667, 0.3333, 0.4294], ["C", 0.3333, 0.6667, 0.4294], ["C", 0.3333, 0.1667, 0.4294], ["C", 0.5, 0.5, 0.4294], ["C", 0.6667, 0.8333, 0.4294], ["C", 0.5, 1.0, 0.4294], ["C", 0.6667, 0.3333, 0.4294], ["C", 0.8333, 0.6667, 0.4294], ["C", 0.8333, 0.1667, 0.4294], ["Si", 1.0, 0.5, 0.3871], ["Si", 0.1667, 0.8333, 0.3871], ["Si", 0.0, 0.0, 0.3871], ["Si", 0.1667, 0.3333, 0.3871], ["Si", 0.3333, 0.6667, 0.3871], ["Si", 0.3333, 0.1667, 0.3871], ["Si", 0.5, 0.5, 0.3871], ["Si", 0.6667, 0.8333, 0.3871], ["Si", 0.5, 1.0, 0.3871], ["Si", 0.6667, 0.3333, 0.3871], ["Si", 0.8333, 0.6667, 0.3871], ["Si", 0.8333, 0.1667, 0.3871], ["C", 0.1667, 0.6667, 0.373], ["C", 0.3333, 0.0, 0.373], ["C", 0.1667, 0.1667, 0.373], ["C", 0.3333, 0.5, 0.373], ["C", 0.5, 0.8333, 0.373], ["C", 0.5, 0.3333, 0.373], ["C", 0.6667, 0.6667, 0.373], ["C", 0.8333, 0.0, 0.373], ["C", 0.6667, 0.1667, 0.373], ["C", 0.8333, 0.5, 0.373], ["C", 0.0, 0.8333, 0.373], ["C", 0.0, 0.3333, 0.373], ["H", 0.1667, 0.6667, 0.3491], ["H", 0.3333, 0.0, 0.3491], ["H", 0.1667, 0.1667, 0.3491], ["H", 0.3333, 0.5, 0.3491], ["H", 0.5, 0.8333, 0.3491], ["H", 0.5, 0.3333, 0.3491], ["H", 0.6667, 0.6667, 0.3491], ["H", 0.8333, 0.0, 0.3491], ["H", 0.6667, 0.1667, 0.3491], ["H", 0.8333, 0.5, 0.3491], ["H", 0.0, 0.8333, 0.3491], ["H", 0.0, 0.3333, 0.3491], ["Si", 0.9985, 0.5008, 0.9993], ["Si", 0.1664, 0.8354, 0.0003], ["Si", 1.0, 0.0015, 0.998], ["Si", 0.1724, 0.3395, 0.9992], ["Si", 0.3283, 0.6703, 0.0009], ["Si", 0.332, 0.1656, 0.0008], ["Si", 0.5032, 0.4948, 0.0006], ["Si", 0.6575, 0.8266, 0.999], ["Si", 0.4958, 0.9977, 0.9998], ["Si", 0.6642, 0.3273, 0.0003], ["Si", 0.8323, 0.668, 0.9986], ["Si", 0.833, 0.1677, 0.0005], ["C", 0.1624, 0.6671, 0.0145], ["C", 0.3316, 0.9994, 0.0146], ["C", 0.1649, 0.1682, 0.0133], ["C", 0.3373, 0.5044, 0.0133], ["C", 0.4969, 0.8327, 0.0142], ["C", 0.4993, 0.3293, 0.0148], ["C", 0.6666, 0.6658, 0.0138], ["C", 0.8302, 0.9969, 0.0121], ["C", 0.6654, 0.1635, 0.0144], ["C", 0.8312, 0.4996, 0.0129], ["C", 0.999, 0.835, 0.0128], ["C", 0.0018, 0.3353, 0.0133], ["Si", 0.1657, 0.6668, 0.0564], ["Si", 0.3331, 0.9997, 0.0563], ["Si", 0.1657, 0.1666, 0.0558], ["Si", 0.3343, 0.501, 0.0559], ["Si", 0.4996, 0.8332, 0.0562], ["Si", 0.5, 0.3325, 0.0565], ["Si", 0.6668, 0.6666, 0.0559], ["Si", 0.8327, 0.9989, 0.0554], ["Si", 0.6662, 0.1658, 0.0563], ["Si", 0.8329, 0.5001, 0.0556], ["Si", 0.9996, 0.8338, 0.0556], ["Si", 0.0005, 0.3339, 0.0558], ["C", 0.1667, 0.5, 0.0702], ["C", 0.3333, 0.8333, 0.0702], ["C", 0.1667, 1.0, 0.0702], ["C", 0.3333, 0.3333, 0.0702], ["C", 0.5, 0.6667, 0.0702], ["C", 0.5, 0.1667, 0.0702], ["C", 0.6667, 0.5, 0.0702], ["C", 0.8333, 0.8333, 0.0702], ["C", 0.6667, 1.0, 0.0702], ["C", 0.8333, 0.3333, 0.0702], ["C", 0.0, 0.6667, 0.0702], ["C", 0.0, 0.1667, 0.0702], ["Si", 0.1667, 0.5, 0.1125], ["Si", 0.3333, 0.8333, 0.1125], ["Si", 0.1667, 1.0, 0.1125], ["Si", 0.3333, 0.3333, 0.1125], ["Si", 0.5, 0.6667, 0.1125], ["Si", 0.5, 0.1667, 0.1125], ["Si", 0.6667, 0.5, 0.1125], ["Si", 0.8333, 0.8333, 0.1125], ["Si", 0.6667, 1.0, 0.1125], ["Si", 0.8333, 0.3333, 0.1125], ["Si", 0.0, 0.6667, 0.1125], ["Si", 0.0, 0.1667, 0.1125], ["C", 0.1667, 0.6667, 0.1266], ["C", 0.3333, 0.0, 0.1266], ["C", 0.1667, 0.1667, 0.1266], ["C", 0.3333, 0.5, 0.1266], ["C", 0.5, 0.8333, 0.1266], ["C", 0.5, 0.3333, 0.1266], ["C", 0.6667, 0.6667, 0.1266], ["C", 0.8333, 0.0, 0.1266], ["C", 0.6667, 0.1667, 0.1266], ["C", 0.8333, 0.5, 0.1266], ["C", 0.0, 0.8333, 0.1266], ["C", 0.0, 0.3333, 0.1266], ["Si", 0.1667, 0.6667, 0.1687], ["Si", 0.3333, 0.0, 0.1687], ["Si", 0.1667, 0.1667, 0.1687], ["Si", 0.3333, 0.5, 0.1687], ["Si", 0.5, 0.8333, 0.1687], ["Si", 0.5, 0.3333, 0.1687], ["Si", 0.6667, 0.6667, 0.1687], ["Si", 0.8333, 0.0, 0.1687], ["Si", 0.6667, 0.1667, 0.1687], ["Si", 0.8333, 0.5, 0.1687], ["Si", 0.0, 0.8333, 0.1687], ["Si", 0.0, 0.3333, 0.1687], ["C", 1.0, 0.5, 0.1826], ["C", 0.1667, 0.8333, 0.1826], ["C", 0.0, 0.0, 0.1826], ["C", 0.1667, 0.3333, 0.1826], ["C", 0.3333, 0.6667, 0.1826], ["C", 0.3333, 0.1667, 0.1826], ["C", 0.5, 0.5, 0.1826], ["C", 0.6667, 0.8333, 0.1826], ["C", 0.5, 1.0, 0.1826], ["C", 0.6667, 0.3333, 0.1826], ["C", 0.8333, 0.6667, 0.1826], ["C", 0.8333, 0.1667, 0.1826], ["Si", 1.0, 0.5, 0.2249], ["Si", 0.1667, 0.8333, 0.2249], ["Si", 0.0, 0.0, 0.2249], ["Si", 0.1667, 0.3333, 0.2249], ["Si", 0.3333, 0.6667, 0.2249], ["Si", 0.3333, 0.1667, 0.2249], ["Si", 0.5, 0.5, 0.2249], ["Si", 0.6667, 0.8333, 0.2249], ["Si", 0.5, 1.0, 0.2249], ["Si", 0.6667, 0.3333, 0.2249], ["Si", 0.8333, 0.6667, 0.2249], ["Si", 0.8333, 0.1667, 0.2249], ["C", 0.1667, 0.6667, 0.239], ["C", 0.3333, 0.0, 0.239], ["C", 0.1667, 0.1667, 0.239], ["C", 0.3333, 0.5, 0.239], ["C", 0.5, 0.8333, 0.239], ["C", 0.5, 0.3333, 0.239], ["C", 0.6667, 0.6667, 0.239], ["C", 0.8333, 0.0, 0.239], ["C", 0.6667, 0.1667, 0.239], ["C", 0.8333, 0.5, 0.239], ["C", 0.0, 0.8333, 0.239], ["C", 0.0, 0.3333, 0.239], ["H", 0.1667, 0.6667, 0.2629], ["H", 0.3333, 0.0, 0.2629], ["H", 0.1667, 0.1667, 0.2629], ["H", 0.3333, 0.5, 0.2629], ["H", 0.5, 0.8333, 0.2629], ["H", 0.5, 0.3333, 0.2629], ["H", 0.6667, 0.6667, 0.2629], ["H", 0.8333, 0.0, 0.2629], ["H", 0.6667, 0.1667, 0.2629], ["H", 0.8333, 0.5, 0.2629], ["H", 0.0, 0.8333, 0.2629], ["H", 0.0, 0.3333, 0.2629], ["Y", 0.4091, 0.3329, 0.6764], ["O", 0.0324, 0.3397, 0.7089], ["Y", 0.9139, 0.0564, 0.8701], ["O", 0.8911, 0.8462, 0.8802], ["O", 0.3238, 0.4812, 0.7625], ["O", 0.9983, 0.3069, 0.8883], ["Hf", 0.1529, 0.0107, 0.8059], ["O", 0.6148, 0.5691, 0.799], ["O", 0.6275, 0.3145, 0.6474], ["O", 0.7832, 0.3711, 0.7744], ["Y", 0.808, 0.4346, 0.6744], ["Y", 0.635, 0.773, 0.814], ["O", 0.984, 0.8153, 0.7152], ["O", 0.8373, 0.1759, 0.9637], ["Hf", 0.8816, 0.3995, 0.8784], ["Hf", 0.0974, 0.9798, 0.6855], ["O", 0.8332, 0.6406, 0.6501], ["O", 0.3877, 0.1363, 0.9041], ["O", 0.7762, 0.3484, 0.8382], ["Y", 0.3417, 0.1118, 0.7448], ["O", 0.9429, 0.5768, 0.9052], ["Y", 0.2978, 0.1985, 0.8678], ["O", 0.6627, 0.3125, 0.9639], ["Y", 0.6873, 0.4983, 0.7464], ["O", 0.273, 0.9584, 0.7072], ["O", 0.8929, 0.4997, 0.7226], ["Hf", 0.9642, 0.1458, 0.7997], ["O", 0.6329, 0.8029, 0.9623], ["O", 0.1807, 0.8415, 0.9076], ["O", 0.0068, 0.5136, 0.9624], ["Y", 0.8467, 0.8905, 0.7436], ["O", 0.558, 0.8795, 0.7078], ["O", 0.1822, 0.8805, 0.8327], ["O", 0.2577, 0.5968, 0.9069], ["O", 0.3525, 0.409, 0.8524], ["O", 0.2211, 0.1757, 0.7118], ["O", 0.9095, 0.0042, 0.7022], ["Y", 0.6917, 0.6787, 0.6779], ["O", 0.0599, 0.3295, 0.8247], ["O", 0.8168, 0.0916, 0.7607], ["Y", 0.4385, 0.6652, 0.7332], ["O", 0.9455, 0.9363, 0.7893], ["O", 0.5303, 0.0011, 0.6485], ["O", 0.678, 0.8378, 0.6493], ["O", 0.3058, 0.1435, 0.6497], ["O", 0.84, 0.2071, 0.6478], ["Y", 0.6529, 0.1267, 0.9343], ["O", 0.7085, 0.3081, 0.9033], ["O", 0.3677, 0.186, 0.8197], ["O", 0.0301, 0.3321, 0.7681], ["O", 0.6179, 0.8267, 0.7687], ["Y", 0.6953, 0.4807, 0.9327], ["O", 0.0175, 0.4993, 0.6498], ["Y", 0.0354, 0.7617, 0.8714], ["Y", 0.5972, 0.2582, 0.8057], ["O", 0.3248, 0.1587, 0.9647], ["O", 0.1877, 0.3562, 0.9626], ["O", 0.6217, 0.6255, 0.9126], ["Hf", 0.179, 0.3198, 0.7379], ["O", 0.3236, 0.4599, 0.7034], ["O", 0.375, 0.817, 0.7528], ["Hf", 0.1486, 0.6676, 0.9351], ["O", 0.7919, 0.0282, 0.9117], ["Hf", 0.226, 0.0291, 0.9316], ["Y", 0.974, 0.4611, 0.8068], ["Y", 0.1258, 0.7354, 0.7359], ["O", 0.1241, 0.1155, 0.9041], ["O", 0.3229, 0.6591, 0.6489], ["O", 0.7935, 0.0194, 0.8268], ["O", 0.5119, 0.5215, 0.6482], ["Y", 0.2314, 0.5175, 0.8605], ["O", 0.8294, 0.6728, 0.9615], ["O", 0.2318, 0.6542, 0.7049], ["O", 0.1692, 0.8384, 0.963], ["O", 0.2054, 0.93, 0.7704], ["O", 0.0527, 0.5707, 0.8509], ["O", 0.6918, 0.1668, 0.7181], ["O", 0.0033, 0.0063, 0.9601], ["Y", 0.7439, 0.0348, 0.6783], ["O", 0.514, 0.0584, 0.7818], ["O", 0.4974, 0.3177, 0.7652], ["O", 0.6665, 0.682, 0.7272], ["Hf", 0.1739, 0.4852, 0.6758], ["O", 0.997, 0.9891, 0.6487], ["Y", 0.3837, 0.4021, 0.802], ["Y", 0.8005, 0.8319, 0.9291], ["Hf", 0.8723, 0.3119, 0.7398], ["O", 0.3119, 0.677, 0.964], ["O", 0.166, 0.8441, 0.6513], ["Y", 0.0175, 0.2116, 0.9342], ["O", 0.512, 0.4812, 0.9643], ["O", 0.4893, 0.9938, 0.9637], ["O", 0.6236, 0.4444, 0.6994], ["O", 0.1063, 0.6475, 0.7809], ["O", 0.1791, 0.189, 0.774], ["O", 0.1912, 0.3437, 0.6484], ["Hf", 0.5939, 0.9868, 0.7496], ["Y", 0.3557, 0.8567, 0.6767], ["O", 0.0891, 0.1059, 0.8366], ["Y", 0.4355, 0.5975, 0.9382], ["Y", 0.308, 0.8116, 0.7998], ["O", 0.4022, 0.6931, 0.825]]}, "definitions": "The barrier for holes is the channel's valence edge less the insulator's, and that for electrons is the insulator's conduction edge less the channel's. By our own rule, the glass's valence edge passes over one filled level for every 20 anions, which in oxides usually puts it 0.2 to 0.7 eV under the highest, and with nitrogen can put it further. Its conduction edge passes over up to as many empty levels that are spread over fewer than ten atoms.", "run_times": ["r²SCAN and HSE06 on the channel's crystal (8 atoms): 8 s on 16 vCPUs (Intel Xeon).", "melt, quench and vibrations of the glass with PET-MAD, 6 runs (98 atoms): 1,055 to 2,148 s each on 4 vCPUs (AMD EPYC, Intel Xeon).", "r²SCAN relaxation of the glass in the DFT code, 6 runs (98 atoms): 150 to 453 s each on 16 vCPUs (AMD EPYC, Intel Xeon).", "levels of the glass in the DFT code, once with HSE06 and twice with dielectric-dependent PBE0, 6 runs (98 atoms): 297 to 705 s each on 16 vCPUs (AMD EPYC, Intel Xeon).", "melt and quench of the insulator on the channel with PET-MAD, 10 runs (270 atoms): 966 to 1,802 s each on 16 vCPUs (AMD EPYC, Intel Xeon).", "r²SCAN relaxation of the stack in the DFT code, 10 runs (366 atoms): 234 to 799 s each on 16 vCPUs (AMD EPYC, Intel Xeon)."]}